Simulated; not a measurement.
{"series": "Exchange of Cl in RhCl(cod) with a co-reactant, in the gas", "what_changes": "the co-reactant", "about": "These values are gathered from the members' own records, and the series may have further members that aren't given here. A pair of members is compared in the methods that have both. The methods disagree on it if two put it in opposite orders, each by more than any stated margin, and it's otherwise too close to tell if one is within that margin. Signs are counted likewise. A percentage is null where the mean size is within the margin. Agreement between methods doesn't show that they're right.", "quantities": [{"quantity": "the reaction's enthalpy at 298 K, in kJ/mol", "methods_and_checks": ["Single points, in Gaussian bases, on PBE0-D3(BJ) structures, with shared vibrational and spin–orbit terms. CCSD(T) is in a triple-zeta basis, with MP2's correction to quadruple zeta. A member may never have been made. The check that follows covers only the members that are marked as within it. On 30 measured exchange enthalpies (nearly all the mean, per ligand, of replacing all of a centre's halides, methyls or hydrides with HF or water), ωB97M-V is off by a mean of 5 kJ/mol (11%), and passes the marks that were set beforehand."], "members": [{"member": "H2, which leaves H on the centre and gives H–Cl", "ωB97M-V": 123.6, "PBE0-D3(BJ)": 126.4, "r²SCAN-D4": 133.9, "ωB97M(2)": 131.6, "CCSD(T)": 128.3}, {"member": "SiH4, which leaves H on the centre and gives SiH3–Cl", "ωB97M-V": 49.8, "PBE0-D3(BJ)": 54.6, "r²SCAN-D4": 56.5, "ωB97M(2)": 59.6, "CCSD(T)": 55.6}, {"member": "NH3, which leaves NH2 on the centre and gives H–Cl", "ωB97M-V": 130.0, "PBE0-D3(BJ)": 130.2, "r²SCAN-D4": 126.6, "ωB97M(2)": 127.9, "CCSD(T)": 124.5}], "agreement": {"margin": 4.0, "all methods": {"on_each_member's_sign": {"agree": 3, "disagree": 0}, "on_each_pair's_order": {"agree": 2, "disagree": 1}}, "PBE0-D3(BJ) against ωB97M-V": {"on_each_member's_sign": {"agree": 3, "disagree": 0}, "on_each_pair's_order": {"agree": 2, "disagree": 0, "too_close_to_tell": 1}, "mean_difference": 2.6, "mean_absolute_difference_as_percent_of_the_mean_size": 2.6, "mean_absolute_difference_in_changes_between_members_as_percent_of_their_mean_size": 5.7}, "r²SCAN-D4 against ωB97M-V": {"on_each_member's_sign": {"agree": 3, "disagree": 0}, "on_each_pair's_order": {"agree": 2, "disagree": 1}, "mean_difference": 4.53, "mean_absolute_difference_as_percent_of_the_mean_size": 6.7, "mean_absolute_difference_in_changes_between_members_as_percent_of_their_mean_size": 17.1}, "ωB97M(2) against ωB97M-V": {"on_each_member's_sign": {"agree": 3, "disagree": 0}, "on_each_pair's_order": {"agree": 2, "disagree": 0, "too_close_to_tell": 1}, "mean_difference": 5.23, "mean_absolute_difference_as_percent_of_the_mean_size": 6.6, "mean_absolute_difference_in_changes_between_members_as_percent_of_their_mean_size": 14.8}, "CCSD(T) against ωB97M-V": {"on_each_member's_sign": {"agree": 3, "disagree": 0}, "on_each_pair's_order": {"agree": 2, "disagree": 0, "too_close_to_tell": 1}, "mean_difference": 1.67, "mean_absolute_difference_as_percent_of_the_mean_size": 5.3, "mean_absolute_difference_in_changes_between_members_as_percent_of_their_mean_size": 14.1}}}]}